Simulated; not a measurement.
{"material": "amorphous SiO₂/largely crystalline HfO₂ with an oxide layer of 50% Be and 50% Mg, at 10.9×10¹⁴ cations/cm²", "family": "thinner and thicker dipole layers between amorphous silica and largely crystalline hafnia", "design": {"dopant": "Be", "codopant": "Mg", "share": 50, "cations": 12}, "added_cations_1e14_per_cm2": {"Be": 5.44, "Mg": 5.44}, "method": "Learned potentials made this structure. NEP89 quenched the two films, and PET-MAD relaxed them, and then, with every mass set to 25 u, melted the middle of the stack at 5000 K, held it at 3200 K for 4.5 ps, cooled it to 1400 K in 9 ps and then to 100 K, and relaxed it. r²SCAN at 500 eV (PAW, Γ point, dipole correction) then relaxed it for up to 12 steps, towards 0.12 eV/Å. Atoms tagged 0 stayed where the potentials put them, and those tagged 2 moved as one body. The undoped stacks' and crystalline oxides' values were calculated beforehand in the DFT code, with the same PAW files. A threshold shift is the vacuum step of a blank, which is the same stack with a layer of HfO₂, less this stack's. The blank's layer has as many cations as this one. What HSE06 adds to the blank is taken from a blank with eight. No cell was tested for whether bonds still join the silica to the hafnia.", "check_against_measurements": "At this dose the method failed its check. With La, Al and Y, mean shifts from the blank were 0.37 V off, where predicting no shift gives 0.29, though the three came out in the measured order. From the stack with no layer, which wasn't the check's zero, they were 0.20 V off. The measured values were interpolated or scaled from other doses, and the other elements and quantities are unchecked at this one. No measured shift was compared for Be. Measured with Mg alone, in other stacks: −0.2 V (Ritzenthaler et al., ICICDT 2015) and −0.5 V (Sato et al., VLSI Symposium 2008), both at unknown doses.", "limits": "There is no silicon channel, gate metal or fixed charge, and the layer was put at the interface by hand. The potentials have no explicit long-range electrostatics. PET-MAD's energies favour large dipoles more than r²SCAN's do, so it probably exaggerates differences between layers. The slab's free faces can set its gap. The melt's height is fixed by an assumed volume for each oxide, which the added thickness mostly repeats.", "note": "This is one small glass. Its step scatters from glass to glass by 0.6 to 1.2 V, depending on the layer, so only the mean of many is a prediction. A state's shares are as the DFT code divides it among the atoms, and another division would give other shares.", "zero_of_the_shifts": "The blank only adds HfO₂ to HfO₂, which should shift nothing, yet its vacuum step lies 0.41 ± 0.05 V from that of the stack with no layer, for an unknown cause. So the zero of these shifts is unsure by about that much, and those from the blank were mostly more negative than the measured ones. This layer's mean shift is negative from the blank and positive from the stack with no layer, so the calculation doesn't show which way it moves a threshold.", "threshold_shift_of_all_cells_V": {"mean": -0.399, "standard_error": 0.084, "cells": 128, "mean_from_the_stack_with_no_layer": 0.011}, "r2SCAN": {"vacuum_step_hafnia_less_silica_eV": -2.151, "slab_gap_eV": 4.249, "highest_filled_state_shares": {"O": 0.95, "Si": 0.03, "Hf": 0.0, "Mg": 0.01, "Be": 0.0}, "lowest_empty_state_shares": {"O": 0.4, "Si": 0.0, "Hf": 0.59, "Mg": 0.0, "Be": 0.0}, "threshold_shift_V": 0.205, "largest_force_left_eV_per_angstrom": 0.1, "dopants": {"Be": {"effective_coordination_number": 3.01, "oxygen_bond_angstrom": 1.569, "share_of_its_oxygens_on_Si": 0.6, "share_of_its_oxygens_on_Hf": 0.33}, "Mg": {"effective_coordination_number": 3.89, "oxygen_bond_angstrom": 2.01, "share_of_its_oxygens_on_Si": 0.55, "share_of_its_oxygens_on_Hf": 0.45}}, "Si_O_Si_bridges": 41, "oxygens_on_one_Si": 15, "O_O_bonds": 0}, "structure_from_the_learned_potentials": {"cell_angstrom": [10.5, 10.5, 28.0], "elements": "O O O O O Si O Si O O O O Si O Si O Si O Si O O O O Si O Si Si Si O Si O O O Si O Si Si O Si Si O O Si O O Si O Si O O O O O O O Si Si O O O O Si O O O O O O Si O O Si O O O O Hf O Hf Hf Hf Hf O O O O O O O Hf O O O O O O Hf O Hf Hf O O O O O O Hf O O O O Hf O Hf O O O Hf O Hf O O O O Hf O O O O O Hf Hf Hf O O Hf Hf O O Hf O Hf Hf Hf O Mg Mg Mg Mg O O Mg Be O O Be O Be O Be O O O O Mg Be Be O", "tags": "111010001010100110011111111010010001111111010010001100111010000001000010112111222221212221211121221211112122112121212222221122122212111112112112111111111111111111111111", "positions_angstrom": [[4.825, 10.427, 10.369], [2.793, 7.785, 9.745], [5.914, 4.334, 11.565], [7.817, 4.798, 7.79], [0.276, 3.452, 12.057], [1.522, 1.25, 6.039], [5.402, 3.393, 7.533], [4.64, 0.647, 6.17], [9.319, 0.28, 19.282], [2.52, 8.545, 5.219], [4.192, 4.723, 9.588], [1.077, 5.396, 6.519], [5.211, 1.163, 9.275], [9.558, 6.74, 7.751], [8.636, 4.002, 6.633], [9.191, 1.042, 8.676], [3.213, 5.255, 13.779], [3.071, 0.876, 5.925], [10.462, 2.067, 8.392], [5.137, 6.883, 10.915], [10.021, 8.218, 15.907], [7.595, 6.72, 9.568], [3.12, 8.398, 12.326], [9.595, 3.783, 10.962], [6.647, 1.852, 9.423], [9.523, 7.326, 14.594], [3.849, 8.207, 13.775], [1.106, 8.886, 5.936], [8.743, 2.296, 10.936], [4.436, 5.568, 5.538], [0.708, 10.421, 5.476], [0.448, 2.605, 9.812], [4.964, 9.688, 5.536], [10.241, 6.297, 6.331], [1.336, 2.779, 5.433], [8.275, 9.82, 11.89], [4.697, 5.258, 11.024], [6.775, 6.009, 13.278], [6.9, 7.607, 13.299], [8.098, 1.266, 9.833], [3.496, 5.28, 12.155], [9.552, 4.863, 9.722], [2.011, 4.146, 6.066], [2.33, 0.637, 11.723], [1.316, 8.785, 7.563], [4.153, 4.334, 8.017], [3.855, 1.979, 9.782], [5.995, 3.208, 6.008], [0.04, 7.7, 5.553], [4.352, 5.691, 7.158], [0.043, 7.321, 13.405], [9.92, 9.965, 11.836], [7.597, 3.036, 5.902], [9.241, 5.176, 5.664], [2.54, 10.247, 9.195], [3.258, 0.543, 10.393], [7.115, 4.532, 12.668], [9.753, 3.099, 7.374], [8.058, 7.984, 14.327], [5.626, 4.54, 5.143], [3.855, 8.33, 7.458], [4.02, 8.399, 5.828], [4.667, 7.1, 5.092], [5.421, 1.825, 5.404], [1.115, 1.322, 7.584], [3.262, 6.795, 14.389], [2.792, 3.655, 7.419], [5.012, 0.698, 7.754], [2.661, 8.774, 8.48], [3.067, 4.83, 5.024], [7.418, 8.227, 11.832], [8.626, 5.834, 8.719], [3.942, 0.212, 17.224], [2.233, 3.136, 18.724], [2.273, 2.042, 22.975], [8.54, 4.588, 11.983], [4.089, 9.483, 18.932], [9.63, 8.341, 18.639], [7.523, 8.44, 22.548], [2.271, 5.854, 21.453], [0.522, 8.441, 22.551], [0.523, 3.189, 22.55], [7.523, 6.967, 21.16], [0.727, 5.894, 17.259], [0.522, 9.691, 20.966], [0.83, 10.043, 14.42], [0.523, 1.718, 21.16], [5.774, 7.295, 22.974], [0.523, 4.441, 20.968], [5.711, 6.828, 17.738], [9.27, 9.734, 22.922], [3.49, 9.495, 14.711], [2.248, 5.596, 19.325], [3.97, 5.664, 17.416], [9.272, 2.042, 22.974], [9.263, 3.043, 19.062], [4.023, 8.44, 22.551], [7.522, 1.717, 21.16], [5.803, 1.473, 17.567], [5.772, 5.853, 21.452], [7.478, 7.793, 17.364], [2.376, 0.336, 19.359], [5.799, 5.574, 19.329], [7.067, 3.486, 13.921], [2.272, 7.293, 22.976], [6.734, 5.173, 16.958], [5.771, 0.604, 21.45], [9.272, 7.293, 22.976], [5.722, 0.293, 19.289], [2.324, 8.292, 19.184], [4.02, 4.439, 20.969], [0.673, 9.705, 18.841], [7.522, 9.69, 20.964], [2.418, 6.954, 17.73], [4.02, 9.69, 20.967], [1.825, 8.841, 16.744], [2.27, 9.735, 22.924], [2.272, 0.604, 21.451], [0.523, 6.968, 21.161], [9.272, 0.605, 21.449], [5.772, 2.044, 22.975], [5.772, 4.485, 22.926], [5.762, 2.972, 19.143], [9.115, 5.592, 18.992], [7.522, 3.189, 22.551], [4.022, 1.717, 21.161], [7.458, 2.795, 17.21], [4.022, 6.966, 21.164], [7.52, 4.44, 20.967], [2.269, 4.484, 22.927], [7.448, 4.09, 18.813], [9.273, 5.854, 21.452], [7.661, 9.38, 18.827], [7.54, 0.239, 17.405], [4.439, 3.031, 17.072], [9.301, 1.666, 17.402], [4.007, 4.144, 18.817], [9.272, 4.483, 22.924], [4.169, 8.166, 17.168], [5.842, 3.729, 15.613], [5.773, 9.735, 22.924], [0.491, 4.229, 18.744], [9.24, 6.832, 17.361], [4.022, 3.189, 22.552], [5.803, 8.301, 19.157], [2.39, 1.491, 17.719], [0.387, 4.701, 15.598], [0.406, 1.427, 11.451], [2.483, 0.501, 13.739], [0.08, 3.338, 16.949], [9.323, 1.381, 15.353], [7.577, 1.437, 14.393], [1.091, 3.365, 13.311], [5.938, 1.715, 15.491], [7.626, 0.075, 13.101], [3.381, 9.383, 16.316], [1.156, 1.959, 13.936], [0.735, 9.159, 15.69], [7.768, 10.309, 10.435], [3.675, 7.772, 10.951], [1.746, 4.586, 14.114], [4.386, 4.429, 14.508], [5.462, 8.181, 13.705], [9.319, 5.902, 15.405], [0.823, 8.869, 12.655], [0.124, 0.99, 14.626], [6.712, 7.324, 10.57], [0.6, 0.625, 17.399]]}, "structure_after_r2SCAN": {"cell_angstrom": [10.5, 10.5, 28.0], "elements": "O O O O O Si O Si O O O O Si O Si O Si O Si O O O O Si O Si Si Si O Si O O O Si O Si Si O Si Si O O Si O O Si O Si O O O O O O O Si Si O O O O Si O O O O O O Si O O Si O O O O Hf O Hf Hf Hf Hf O O O O O O O Hf O O O O O O Hf O Hf Hf O O O O O O Hf O O O O Hf O Hf O O O Hf O Hf O O O O Hf O O O O O Hf Hf Hf O O Hf Hf O O Hf O Hf Hf Hf O Mg Mg Mg Mg O O Mg Be O O Be O Be O Be O O O O Mg Be Be O", "tags": "111010001010100110011111111010010001111111010010001100111010000001000010112111222221212221211121221211112122112121212222221122122212111112112112111111111111111111111111", "positions_angstrom": [[4.861, 10.469, 10.341], [2.79, 7.813, 9.76], [6.092, 4.42, 11.428], [7.817, 4.798, 7.79], [0.387, 3.419, 12.036], [1.522, 1.25, 6.039], [5.402, 3.393, 7.533], [4.64, 0.647, 6.17], [9.654, 0.336, 19.058], [2.52, 8.545, 5.219], [4.23, 4.735, 9.578], [1.077, 5.396, 6.519], [5.241, 1.208, 9.247], [9.558, 6.74, 7.751], [8.636, 4.002, 6.633], [9.215, 1.047, 8.7], [3.414, 5.319, 13.702], [3.071, 0.876, 5.925], [10.462, 2.067, 8.392], [5.225, 6.952, 10.824], [10.311, 8.245, 15.696], [7.623, 6.731, 9.561], [3.287, 8.442, 12.254], [9.741, 3.776, 10.878], [6.671, 1.903, 9.41], [9.752, 7.369, 14.401], [4.024, 8.244, 13.687], [1.106, 8.886, 5.936], [8.772, 2.333, 10.935], [4.436, 5.568, 5.538], [0.708, 10.421, 5.476], [0.442, 2.653, 9.802], [4.964, 9.688, 5.536], [10.241, 6.297, 6.331], [1.336, 2.779, 5.433], [8.378, 9.831, 11.82], [4.836, 5.32, 10.943], [6.937, 6.031, 13.205], [7.076, 7.626, 13.236], [8.112, 1.312, 9.839], [3.666, 5.354, 12.09], [9.614, 4.863, 9.646], [2.011, 4.146, 6.066], [2.353, 0.605, 11.64], [1.316, 8.785, 7.563], [4.153, 4.334, 8.017], [3.87, 2.012, 9.744], [5.995, 3.208, 6.008], [0.04, 7.7, 5.553], [4.352, 5.691, 7.158], [0.207, 7.385, 13.163], [10.013, 10.01, 11.708], [7.597, 3.036, 5.902], [9.241, 5.176, 5.664], [2.561, 10.264, 9.146], [3.296, 0.56, 10.323], [7.296, 4.586, 12.535], [9.753, 3.099, 7.374], [8.255, 7.998, 14.237], [5.626, 4.54, 5.143], [3.855, 8.33, 7.458], [4.02, 8.399, 5.828], [4.667, 7.1, 5.092], [5.421, 1.825, 5.404], [1.115, 1.322, 7.584], [3.409, 6.855, 14.336], [2.792, 3.655, 7.419], [5.012, 0.698, 7.754], [2.661, 8.774, 8.48], [3.067, 4.83, 5.024], [7.55, 8.247, 11.762], [8.626, 5.834, 8.719], [4.246, 0.26, 17.027], [2.538, 3.195, 18.536], [2.618, 2.087, 22.757], [8.739, 4.659, 11.908], [4.41, 9.528, 18.728], [9.976, 8.408, 18.405], [7.867, 8.485, 22.33], [2.616, 5.898, 21.235], [0.867, 8.486, 22.333], [0.867, 3.234, 22.332], [7.867, 7.012, 20.942], [1.038, 5.949, 17.058], [0.866, 9.736, 20.748], [1.049, 10.081, 14.246], [0.868, 1.763, 20.942], [6.118, 7.34, 22.756], [0.868, 4.486, 20.75], [6.025, 6.891, 17.54], [9.615, 9.779, 22.703], [3.708, 9.563, 14.585], [2.578, 5.652, 19.113], [4.288, 5.722, 17.229], [9.616, 2.087, 22.756], [9.572, 3.096, 18.869], [4.368, 8.485, 22.333], [7.866, 1.762, 20.942], [6.118, 1.52, 17.377], [6.116, 5.898, 21.234], [7.798, 7.848, 17.194], [2.709, 0.4, 19.135], [6.138, 5.634, 19.123], [7.241, 3.498, 13.746], [2.616, 7.338, 22.758], [7.04, 5.233, 16.761], [6.116, 0.649, 21.232], [9.617, 7.338, 22.758], [6.053, 0.333, 19.083], [2.654, 8.338, 18.99], [4.365, 4.484, 20.751], [1.018, 9.77, 18.602], [7.866, 9.736, 20.746], [2.727, 7.004, 17.526], [4.365, 9.735, 20.749], [2.082, 8.922, 16.601], [2.614, 9.78, 22.706], [2.616, 0.65, 21.233], [0.867, 7.013, 20.943], [9.617, 0.65, 21.231], [6.117, 2.089, 22.757], [6.116, 4.53, 22.708], [6.086, 3.03, 18.946], [9.452, 5.649, 18.808], [7.867, 3.234, 22.333], [4.367, 1.762, 20.943], [7.756, 2.854, 17.003], [4.366, 7.011, 20.946], [7.864, 4.485, 20.749], [2.614, 4.529, 22.709], [7.759, 4.149, 18.604], [9.617, 5.899, 21.233], [7.99, 9.432, 18.612], [7.85, 0.286, 17.201], [4.708, 3.066, 16.915], [9.602, 1.726, 17.214], [4.313, 4.202, 18.621], [9.616, 4.528, 22.706], [4.461, 8.224, 16.961], [6.105, 3.788, 15.458], [6.117, 9.78, 22.706], [0.803, 4.286, 18.543], [9.547, 6.883, 17.175], [4.367, 3.234, 22.334], [6.115, 8.347, 18.956], [2.724, 1.577, 17.488], [0.622, 4.758, 15.423], [0.454, 1.412, 11.426], [2.697, 0.522, 13.614], [0.37, 3.401, 16.765], [9.572, 1.444, 15.174], [7.807, 1.484, 14.257], [1.323, 3.381, 13.206], [6.18, 1.772, 15.333], [7.76, 0.036, 13.073], [3.659, 9.455, 16.168], [1.452, 2.02, 13.903], [1.003, 9.201, 15.509], [7.768, 10.354, 10.421], [3.767, 7.789, 10.89], [1.959, 4.628, 13.977], [4.604, 4.514, 14.411], [5.634, 8.177, 13.652], [9.577, 5.951, 15.226], [1.013, 8.926, 12.413], [0.401, 1.039, 14.527], [6.777, 7.396, 10.534], [0.923, 0.718, 17.166]]}, "run_times": ["melt and quench of 2 cells with the learned potential PET-MAD, 64 runs (168 atoms): 2,767 to 6,503 s each on 4 vCPUs (AMD EPYC, Intel Xeon).", "r²SCAN relaxation, 128 runs (168 atoms): 121 to 727 s each on 16 vCPUs (AMD EPYC, Intel Xeon).", "HSE06 single point, 4 runs (168 atoms): 395 to 955 s each on 16 vCPUs (AMD EPYC, Intel Xeon)."]}